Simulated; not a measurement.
{"formula": "Ba2AgF8", "space_group": "Immm", "property": "magnetic ordering temperature, exchange couplings and magnons", "method": {"name": "r²SCAN linear response, with a classical Monte Carlo", "program": "The DFT code and UppASD 6.0.2", "known_error": "Our tests had too few crystals with such spins to give its error."}, "notes": ["The spins are turned slightly, with all the electrons free to relax, and the energy is mapped on E = −Σ J e·e over pairs of unit vectors, so a positive J favours parallel spins.", "The response is on a k-mesh of 60 points, with 232 empty bands and a smearing of 0.05 eV.", "The Curie–Weiss temperature is much rougher than an ordering temperature, and can have the wrong sign where couplings compete.", "With the same couplings, quantum spins S would have mean-field and Curie–Weiss temperatures (S + 1)/S times as large as these classical ones.", "An element's sites are numbered as they come in the structure.", "The remaining notes are on the crystal's structure and ground state.", "Where the moments lie on non-metals, the gap in r²SCAN can be far narrower than a hybrid functional's.", "r²SCAN can choose the wrong magnetic order, or give one to a crystal that really has none."], "caution": "Some of these results are doubtful; see the notes after them.", "values": {"neel_temperature_K": null}, "structure": {"cell": {"a": 4.692, "b": 5.313, "c": 13.539}, "sites": [["Ag", "2a", 0, 0, 0], ["Ba", "4i", 0, 0, 0.3189], ["F", "4h", 0, 0.1891, 0.5], ["F", "4j", 0.5, 0, 0.2204], ["F", "8l", 0, 0.2412, 0.1072]], "relaxed_in": "r²SCAN", "starting_structure": "a calculated one from the Alexandria database"}, "ground_state": {"method": "r²SCAN", "program": "dft", "energy_above_hull_meV_per_atom": 40, "magnetic_order": "antiferromagnetic"}, "notes_on_the_results": {"notes": ["None of the figures below is given as a value, since its spins lie on molecules or small clusters, whose atoms turn together, and the model takes each atom for a spin of its own.", "In this calculation it is an insulator. Its spins are F1 0.50 μB, with what they induce around them.", "The chief couplings in meV, each with the first atom's number of such neighbours and how their spins lie: F1–F1 +328.5 (1 at 2.01 Å, parallel), +1.9 (1 at 3.30 Å, parallel), −0.48 (2 at 5.31 Å, parallel), −0.13 (4 at 7.09 Å, opposed).", "All of one atom's couplings add up to: F1 +330 meV. In such a sum each counts as positive where it favours this order. The model fades them out between 7 and 14 Å, and each sum is of the faded ones, though the chief couplings are given whole. In the model, parallel spins lie 0.82 meV per spin above this order, with the structure held.", "In the model this order is stable against every small turn, so no spiral, canting or other order lies lower.", "In a classical Monte Carlo (UppASD) it is disordered even at a twenty-fifth of the 1280 K of mean field, so no ordering temperature or magnons are given. Its couplings of over a twentieth of the strongest join the spins only into small groups. The Curie–Weiss temperature is +1270 K.", "The remaining notes are on the crystal's structure and ground state.", "Started from a learned potential's guess instead, DFT relaxes the crystal into another form, with space group C2/m and 15.28 Å³ per atom, which is 29 meV per atom lower, and which the energy above the hull doesn't count."]}, "run_times": {"this_property": ["r²SCAN single point (22 atoms, 50 k-points, spin-polarised, light settings): 12 s on 16 vCPUs (AMD EPYC).", "r²SCAN single point with exchange couplings (22 atoms, 60 k-points, spin-polarised): 4.2 min on 16 vCPUs (AMD EPYC).", "UppASD, classical Heisenberg Monte Carlo temperature scan with the model's ground state and spin waves (4 spins and 260 couplings per cell, supercells of some thousands of spins): 8 s on 16 vCPUs (AMD EPYC).", "Together these used 73 vCPU-minutes."]}}